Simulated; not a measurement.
{"formula": "Ba8H2As4O", "space_group": "I4/mmm", "property": "effective masses", "method": {"name": "r²SCAN+rVV10 without spin–orbit coupling or phonons, as the bare bands' conductivity masses, averaged over each edge's carriers at 300 K", "program": "The DFT code and BoltzTraP2 26.3.1", "known_error": "In our tests against HSE06 with spin–orbit coupling, r²SCAN's mean masses were 8% off for the electrons of 12 semiconductors and 13% off for the holes of nine, which were mostly too light."}, "notes": ["A carrier's mass is the harmonic mean over directions.", "The distance to the next band is the least at one k-point, among the states within 0.1 eV of the edge.", "Coordinates of k are in the reciprocal axes of the conventional cell."], "caution": "The crystal's structure or ground state is in some doubt; see the notes after the results.", "values": {"electron_mass_mₑ": 0.32, "electron_masses_by_direction_mₑ": {"in the ab plane": 0.23, "along c": 1.7}, "electron_density_of_states_mass_mₑ": 0.38, "effective_density_of_conduction_states_at_300_K_per_cm3": 5.8e+18, "conduction_bottom_at": "zone-boundary point k = (0, 0, 1)", "distance_to_the_next_conduction_band_eV": 0.13, "hole_mass_mₑ": 0.54, "hole_masses_by_direction_mₑ": {"in the ab plane": 0.38, "along c": 3.1}, "hole_density_of_states_mass_mₑ": 1.1, "effective_density_of_valence_states_at_300_K_per_cm3": 2.8e+19, "valence_top_at": "zone-boundary point k = (0, 0, 1)", "distance_to_the_next_valence_band_eV": 0.0}, "structure": {"cell": {"a": 5.051, "c": 35.839}, "sites": [["Ba", "4c", 0, 0.5, 0], ["Ba", "4d", 0, 0.5, 0.25], ["Ba", "4e", 0, 0, 0.0862], ["Ba", "4e", 0, 0, 0.3432], ["H", "4e", 0, 0, 0.2718], ["As", "4e", 0, 0, 0.1799], ["As", "4e", 0, 0, 0.4341], ["O", "2a", 0, 0, 0]], "relaxed_in": "r²SCAN+rVV10", "starting_structure": "a calculated one, made by putting other elements into a structure from the Materials Project or the Crystallography Open Database and relaxing it with the learned potential PET-OMat"}, "ground_state": {"method": "r²SCAN+rVV10", "program": "dft", "energy_above_hull_meV_per_atom": 18, "magnetic_order": "none"}, "notes_on_the_results": {"notes": ["Two bands meet at the valence top, to within 5 meV.", "The remaining notes are on the crystal's structure and ground state.", "At its size, the gap in r²SCAN+rVV10 is typically 20 to 40% too narrow, by our tests, and can be under half the real one."]}, "run_times": {"this_property": ["r²SCAN+rVV10 single point with band energies, 6 runs (15 atoms, 49 k-points): from 9 s (bands at 21 k-points) to 46 s (bands at 320 k-points) on 16 vCPUs, summing to 2.2 min.", "BoltzTraP2, band interpolation and Boltzmann transport (15 atoms, 9 bands, 260 irreducible k-points): 7 s on 4 vCPUs (AMD EPYC).", "Together these used 35 vCPU-minutes."]}}